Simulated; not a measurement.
{"formula": "Ba2CaGa2", "space_group": "R-3m", "property": "electric field gradients and quadrupole couplings", "method": {"name": "r²SCAN", "program": "dft", "known_error": "In our tests on 74 crystals, 83 quadrupole couplings of various elements lay typically 10% from the measured ones, and within 25% four times in five, though small ones can be far off."}, "notes": ["The gradients are for atoms at rest. Vzz is the tensor's principal value of largest size. A coupling is the size of eQVzz/h, for the isotope's tabulated quadrupole moment Q (Stone, IAEA, INDC(NDS)-0833, 2021)."], "caution": "Some of these results are doubtful; see the notes after them.", "values": {"sites": {"Ba": {"Vzz_1e21_V_per_m2": -0.19, "asymmetry": 0.0, "isotope": "137Ba", "quadrupole_coupling_size_MHz": 1.06, "highest_NQR_line_MHz": 0.529}, "Ca": {"Vzz_1e21_V_per_m2": 0.4, "asymmetry": 0.0, "isotope": "43Ca", "quadrupole_coupling_size_MHz": 0.391, "highest_NQR_line_MHz": 0.084}, "Ga": {"Vzz_1e21_V_per_m2": -5.59, "asymmetry": 0.0, "Vzz_axis": "along c (towards a neighbouring Ga)", "isotope": "69Ga", "quadrupole_coupling_size_MHz": 23.1, "highest_NQR_line_MHz": 11.5}}}, "structure": {"cell": {"a": 5.769, "c": 17.786}, "sites": [["Ba", "6c", 0, 0, 0.2317], ["Ca", "3a", 0, 0, 0], ["Ga", "6c", 0, 0, 0.4295]], "relaxed_in": "r²SCAN", "starting_structure": "a calculated one from the Alexandria database"}, "ground_state": {"method": "r²SCAN", "program": "dft", "energy_above_hull_meV_per_atom": 49, "magnetic_order": "none"}, "notes_on_the_results": {"notes": ["By Löwdin's projections, Ga's p orbital along the axis of Vzz holds 0.81 electrons, and the two across it 0.76 each on average. These counts move charge from anions to cations, so they compare only between sites with like neighbours, and to about 0.03 electron. In our tests an imbalance of under 0.2 electron followed the gradient poorly.", "At Ba and Ca, a coarser mesh of k-points may change the gradient by up to a quarter, or by 0.04 × 10²¹ V/m² where it is small."]}, "run_times": {"this_property": ["r²SCAN single point with electric field gradients (5 atoms, 14×14×14 k-mesh): 12 s on 16 vCPUs (AMD EPYC).", "r²SCAN single point with electric field gradients (5 atoms, 11×11×11 k-mesh): 13 s on 4 vCPUs (AMD EPYC).", "r²SCAN single point (5 atoms, 675 k-points): 11 s on 4 vCPUs (AMD EPYC).", "Together these used 4.8 vCPU-minutes."]}}